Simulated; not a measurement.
{"formula": "MoRhPt3", "space_group": "Cm", "property": "orbital make-up of the electronic states", "method": {"name": "r²SCAN, with Löwdin's projections of the states", "program": "our DFT code", "known_error": "In our tests on 61 crystals, our DFT code and VASP agreed within 0.05 eV on a centre and 1 point on a share nine times in ten, but another choice of orbitals often changes a share by 10 to 60% of itself, and typically moves a centre by 0.1 eV, or by 0.3 for an early metal's d and 0.7 for a metal's p."}, "notes": ["Our DFT code projects the states on free atoms' orbitals, made orthogonal by Löwdin's method, and our own script averages over energy, so counts and shares are approximate.", "A shell's centre is the mean energy of the middle 80% of its filled states, over all its element's atoms, and its marks are the means around their 10% and 90% points. Its count includes its share of the bonds, so a formally empty shell has one too.", "Energies are from the Fermi level, and states are counted down to −12 eV, or −17 for Mo 4d. A shell may have gaps between its marks, so its centre is a mean and needn't be a level. Weight in a distant band can pull a mark far out, and the centre too.", "Densities of states are of both spins, and are converged to about 5%, except beside narrow peaks and in dips. Those at the Fermi level are averaged over about 0.1 eV, so beside a steep edge they take in its tail.", "The rest of the states lies in shells that aren't named, such as most elements' outer s, or in no orbital, as between the atoms. Most metals' empty p shells aren't projected on, so their neighbours' counts and shares take in part of that weight.", "These states are calculated without spin–orbit coupling, which would split Pt 5d."], "structure": {"cell": {"a": 14.178, "b": 3.881, "c": 5.532, "beta": 100.43}, "sites": [["Mo", "2a", 0, 0, 0], ["Mo", "2a", 0.2186, 0, 0.5999], ["Rh", "2a", 0.4092, 0, 0.7205], ["Rh", "2a", 0.7992, 0, 0.4124], ["Pt", "2a", 0.0096, 0, 0.5152], ["Pt", "2a", 0.2025, 0, 0.1028], ["Pt", "2a", 0.4131, 0, 0.213], ["Pt", "2a", 0.6063, 0, 0.8066], ["Pt", "2a", 0.6082, 0, 0.3088], ["Pt", "2a", 0.8069, 0, 0.9028]], "relaxed_in": "r²SCAN", "starting_structure": "a calculated one from the Alexandria database"}, "values": {"filled_shells": {"Mo 4d": {"electrons_per_atom": 5.1, "centre_eV": -3.57, "lower_mark_eV": -6.5, "upper_mark_eV": -0.7}, "Rh 4d": {"electrons_per_atom": 8.2, "centre_eV": -3.07, "lower_mark_eV": -5.8, "upper_mark_eV": -0.8}, "Pt 5d": {"electrons_per_atom": 8.9, "centre_eV": -4.01, "lower_mark_eV": -6.4, "upper_mark_eV": -1.3}}, "states_at_the_fermi_level_per_eV_per_atom": 0.74, "mean_states_per_eV_per_atom_in_ranges_from_the_fermi_level": {"−1.5 to 0 eV": 0.82, "−0.3 to 0 eV": 0.83, "0 to 0.3 eV": 0.81, "0 to 1.5 eV": 1.01}, "shares_at_the_fermi_level_percent": {"Pt 5d": 44, "Rh 4d": 25, "Mo 4d": 24, "the rest": 7}, "states_at_the_fermi_level_per_eV_per_atom_of_its_element": {"Mo 4d": 0.89, "Rh 4d": 0.91, "Pt 5d": 0.55}}, "ground_state": {"method": "r²SCAN", "program": "our DFT code", "energy_above_hull_meV_per_atom": 38, "magnetic_order": "none"}, "notes_on_the_results": {"notes": ["Within 1.5 eV of the Fermi level the density of states, per eV and atom and averaged over about 0.1 eV, is highest (1.21) at +0.50 eV. Within 1.5 eV of the Fermi level it is lowest (0.59) at −0.75 eV."]}, "run_times": {"this_property": ["Our DFT code, r²SCAN single point with density of states (10 atoms, 700 k-points, 3,888-point k-mesh for the density of states): 2.3 min on 16 vCPUs (AMD EPYC)."]}}